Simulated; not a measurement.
{"series": "the step H in the O vacancy + H on a nearby anion → the vacancy + H₂, in a cell of charge +2, at the O vacancy of amorphous Al₂O₃ in a stack of amorphous Al₂O₃ on ZnO(11-20), by its depth at interface 1, ZnO(11-20) under amorphous Al₂O₃", "what_changes": "its depth, and with it the local bonds and strain, which differ from site to site", "about": "These values are gathered from the members' own records, and the series may have further members that aren't given here. A pair of members is compared in the methods that have both. The methods disagree on it if two put it in opposite orders, each by more than any stated margin, and it's otherwise too close to tell if one is within that margin. Signs are counted likewise. A percentage is null where the mean size is within the margin. Agreement between methods doesn't show that they're right.", "quantities": [{"quantity": "the barrier from the start, in eV", "methods_and_checks": ["Plane-wave PAW DFT, with waves that fade out about a cutoff of 510 eV and end at 561, the one k-point (¼, ¼, ¼) and 0.01 eV of Gaussian smearing. A learned potential proposed each route, and r²SCAN and HSE06 each relaxed its ends and its elastic band, unless a member's note says otherwise. The other hybrids are single points on HSE06's path, and the other functionals on r²SCAN's. Each member has its own lowest route, so the partner atoms can differ, as well as what the series changes. A route has a start and an end. Each is this route's own local minimum, with the reactants or the products side by side, and their lowest form can lie well under it. Against 10 measured activation energies of H₂'s reaction with dangling bonds and of the H's loss, with zero-point terms, HSE06 was 0.35 eV off on average (16% of their size). That missed our marks, but beat predicting no change between like cases. The others' mean misses were: HISS 0.36 eV (17%), r²SCAN 0.39 eV (18%). At the Si and Ge of a channel, its barriers counted from H₂ in the gas were on average 0.33 eV too low (21%), and its energies to free an H atom 0.48 eV too high (18%). Some of the measured barriers count from H₂ dissolved in the oxide, which could move that first error by 0.1 eV (6%) either way. Those are all in Si, SiGe, SiC or SiO₂, and no other material's, passivant's or step's energy was checked. On amorphous Al₂O₃ on ZnO(11-20): The disorder of so small a cell leaves a built-in field of about 0.7 V/nm in the film, in HSE06, which shifts its levels with depth."], "members": [{"member": "at a depth of 0.5 Å (O188, which was bonded to two Al and one Zn)", "note": "In r²SCAN another route's end, with the products placed otherwise, lies 0.12 eV under this one's, so the barrier from there is that much higher.", "HSE06": 0.81, "HISS": 0.88, "r²SCAN": 0.74}, {"member": "at a depth of 1.7 Å (O184, which was bonded to three Al)", "HSE06": 0.43, "HISS": 0.58, "r²SCAN": 0.32}, {"member": "at a depth of 2.1 Å (O222, which was bonded to three Al)", "note": "This is only the part of a route in which O188–H255 breaks, and its start is a well on that route. In r²SCAN another route's start, with the reactants placed otherwise, lies 0.18 eV under this one's, so the barrier from there is that much higher.", "HSE06": 0.17, "HISS": 0.23, "r²SCAN": 0.1}, {"member": "at a depth of 5.3 Å (O215, which was bonded to three Al)", "note": "In r²SCAN another route's start, with the reactants placed otherwise, lies 0.19 eV under this one's, so the barrier from there is that much higher. The two paths differ in whether Al154–O180 changes, so some of the functionals' spread may come from that.", "HSE06": 0.24, "HISS": 0.3, "r²SCAN": 0.17}], "agreement": {"margin": 0.05, "all methods": {"on_each_member's_sign": {"agree": 4, "disagree": 0}, "on_each_pair's_order": {"agree": 6, "disagree": 0}}, "HISS against HSE06": {"on_each_member's_sign": {"agree": 4, "disagree": 0}, "on_each_pair's_order": {"agree": 6, "disagree": 0}, "mean_difference": 0.085, "mean_absolute_difference_as_percent_of_the_mean_size": 20.6, "mean_absolute_difference_in_changes_between_members_as_percent_of_their_mean_size": 13.3}, "r²SCAN against HSE06": {"on_each_member's_sign": {"agree": 4, "disagree": 0}, "on_each_pair's_order": {"agree": 6, "disagree": 0}, "mean_difference": -0.08, "mean_absolute_difference_as_percent_of_the_mean_size": 19.4, "mean_absolute_difference_in_changes_between_members_as_percent_of_their_mean_size": 5.7}}}, {"quantity": "the reverse barrier, in eV", "methods_and_checks": ["Plane-wave PAW DFT, with waves that fade out about a cutoff of 510 eV and end at 561, the one k-point (¼, ¼, ¼) and 0.01 eV of Gaussian smearing. A learned potential proposed each route, and r²SCAN and HSE06 each relaxed its ends and its elastic band, unless a member's note says otherwise. The other hybrids are single points on HSE06's path, and the other functionals on r²SCAN's. Each member has its own lowest route, so the partner atoms can differ, as well as what the series changes. A route has a start and an end. Each is this route's own local minimum, with the reactants or the products side by side, and their lowest form can lie well under it. Against 10 measured activation energies of H₂'s reaction with dangling bonds and of the H's loss, with zero-point terms, HSE06 was 0.35 eV off on average (16% of their size). That missed our marks, but beat predicting no change between like cases. The others' mean misses were: HISS 0.36 eV (17%), r²SCAN 0.39 eV (18%). At the Si and Ge of a channel, its barriers counted from H₂ in the gas were on average 0.33 eV too low (21%), and its energies to free an H atom 0.48 eV too high (18%). Some of the measured barriers count from H₂ dissolved in the oxide, which could move that first error by 0.1 eV (6%) either way. Those are all in Si, SiGe, SiC or SiO₂, and no other material's, passivant's or step's energy was checked. On amorphous Al₂O₃ on ZnO(11-20): The disorder of so small a cell leaves a built-in field of about 0.7 V/nm in the film, in HSE06, which shifts its levels with depth."], "members": [{"member": "at a depth of 0.5 Å (O188, which was bonded to two Al and one Zn)", "note": "In r²SCAN another route's end, with the products placed otherwise, lies 0.12 eV under this one's, so the barrier from there is that much higher.", "HSE06": 0.29, "HISS": 0.36, "r²SCAN": 0.29}, {"member": "at a depth of 1.7 Å (O184, which was bonded to three Al)", "HSE06": 0.42, "HISS": 0.57, "r²SCAN": 0.45}, {"member": "at a depth of 2.1 Å (O222, which was bonded to three Al)", "note": "This is only the part of a route in which O188–H255 breaks, and its start is a well on that route. In r²SCAN another route's start, with the reactants placed otherwise, lies 0.18 eV under this one's, so the barrier from there is that much higher.", "HSE06": 0.4, "HISS": 0.5, "r²SCAN": 0.41}, {"member": "at a depth of 5.3 Å (O215, which was bonded to three Al)", "note": "In r²SCAN another route's start, with the reactants placed otherwise, lies 0.19 eV under this one's, so the barrier from there is that much higher. The two paths differ in whether Al154–O180 changes, so some of the functionals' spread may come from that.", "HSE06": 0.85, "HISS": 0.97, "r²SCAN": 0.84}], "agreement": {"margin": 0.05, "all methods": {"on_each_member's_sign": {"agree": 4, "disagree": 0}, "on_each_pair's_order": {"agree": 5, "disagree": 0, "too_close_to_tell": 1}}, "HISS against HSE06": {"on_each_member's_sign": {"agree": 4, "disagree": 0}, "on_each_pair's_order": {"agree": 5, "disagree": 0, "too_close_to_tell": 1}, "mean_difference": 0.11, "mean_absolute_difference_as_percent_of_the_mean_size": 22.4, "mean_absolute_difference_in_changes_between_members_as_percent_of_their_mean_size": 15.3}, "r²SCAN against HSE06": {"on_each_member's_sign": {"agree": 4, "disagree": 0}, "on_each_pair's_order": {"agree": 5, "disagree": 0, "too_close_to_tell": 1}, "mean_difference": 0.0075, "mean_absolute_difference_as_percent_of_the_mean_size": 2.6, "mean_absolute_difference_in_changes_between_members_as_percent_of_their_mean_size": 7.6}}}, {"quantity": "the reaction energy, in eV", "methods_and_checks": ["Plane-wave PAW DFT, with waves that fade out about a cutoff of 510 eV and end at 561, the one k-point (¼, ¼, ¼) and 0.01 eV of Gaussian smearing. A learned potential proposed each route, and r²SCAN and HSE06 each relaxed its ends and its elastic band, unless a member's note says otherwise. The other hybrids are single points on HSE06's path, and the other functionals on r²SCAN's. Each member has its own lowest route, so the partner atoms can differ, as well as what the series changes. A route has a start and an end. Each is this route's own local minimum, with the reactants or the products side by side, and their lowest form can lie well under it. Against 10 measured activation energies of H₂'s reaction with dangling bonds and of the H's loss, with zero-point terms, HSE06 was 0.35 eV off on average (16% of their size). That missed our marks, but beat predicting no change between like cases. The others' mean misses were: HISS 0.36 eV (17%), r²SCAN 0.39 eV (18%). At the Si and Ge of a channel, its barriers counted from H₂ in the gas were on average 0.33 eV too low (21%), and its energies to free an H atom 0.48 eV too high (18%). Some of the measured barriers count from H₂ dissolved in the oxide, which could move that first error by 0.1 eV (6%) either way. Those are all in Si, SiGe, SiC or SiO₂, and no other material's, passivant's or step's energy was checked. On amorphous Al₂O₃ on ZnO(11-20): The disorder of so small a cell leaves a built-in field of about 0.7 V/nm in the film, in HSE06, which shifts its levels with depth."], "members": [{"member": "at a depth of 0.5 Å (O188, which was bonded to two Al and one Zn)", "note": "In r²SCAN another route's end, with the products placed otherwise, lies 0.12 eV under this one's, so the barrier from there is that much higher.", "HSE06": 0.51, "HISS": 0.52, "r²SCAN": 0.45}, {"member": "at a depth of 1.7 Å (O184, which was bonded to three Al)", "HSE06": 0.01, "HISS": 0.01, "r²SCAN": -0.13}, {"member": "at a depth of 2.1 Å (O222, which was bonded to three Al)", "note": "This is only the part of a route in which O188–H255 breaks, and its start is a well on that route. In r²SCAN another route's start, with the reactants placed otherwise, lies 0.18 eV under this one's, so the barrier from there is that much higher.", "HSE06": -0.23, "HISS": -0.27, "r²SCAN": -0.3}, {"member": "at a depth of 5.3 Å (O215, which was bonded to three Al)", "note": "In r²SCAN another route's start, with the reactants placed otherwise, lies 0.19 eV under this one's, so the barrier from there is that much higher. The two paths differ in whether Al154–O180 changes, so some of the functionals' spread may come from that."}]}]}